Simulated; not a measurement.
{"what": "The least recoil energy that knocks W off a surface, as in sputtering and in the ion step of plasma atomic layer etching", "surface": "bare W(110), then modified (added H: 3 in the cell, or 3.5 per nm²)", "kick": "It's given to the W atom, along the outward normal.", "series": "Other records change the material, its ending, the modifier, its coverage, the kicked atoms or the angle.", "method": "Born–Oppenheimer molecular dynamics in plane-wave PAW DFT, with r²SCAN in VASP, a cutoff of 400 eV and no dipole correction. It has a shifted 2×2 mesh, Gaussian smearing of 0.2 eV, whose free energy it follows, and the PAW files H and W.", "search": "The kicked atoms are given one common velocity, and the rest start still, at 0 K. Velocity Verlet moves them on VASP's forces, with no thermostat and a time step that keeps each move under about 0.1 Å. As bonds stretch, the electrons are solved again from spin-polarised starts, and a lower state is taken. A trial near the threshold then goes back to about where that state became the lower. The energy that it still gains is added to the outward motion of the kicked atoms and their ligands. A trial ends once the leading atom has turned back, or has come clear, with whatever it carries, by 2.5 Å more than the covalent radii's sum and at least 4 Å, or by 0.8 Å less once it's over the whole slab and pulled by under 0.2 eV/Å. One that does neither in 1.6 ps or 700 steps, or that nears the slab's next image, counts as not leaving. One that is clear counts as leaving if it has energy to spare. That is its kinetic energy along the normal, less the binding that remains and the numerical drift of the total energy, of which a hot molecule, or one with atoms that weren't kicked, is charged only its rise's share. The binding comes from the slab and the fragment calculated apart, each neutral and as it stands. Kicks are tried until one that takes it off and one that doesn't lie within 6%. That assumes that a stronger kick never does less, which can fail where the atom runs into others or can take them with it. Where that seemed likely, a weaker kick was tried too.", "limits": "This is one site and one direction, and counts only the first flight. What leaves is taken to be neutral, and the electrons stay in their lowest state that was found. Their total spin is free to change, which a real flight may be too quick for, and would then cost more. There are no vibrations, which would spread the threshold, and no spin–orbit coupling, which would lower it for a heavy open-shell atom. It isn't the ion energy at which sputtering begins, since an ion passes on only part of its energy, and that has to be turned outwards.", "check_against_measurements": "Three thresholds in r²SCAN were checked against electron-beam damage. A threshold's largest part is the energy to free an atom, which was checked by 24 elements' cohesive energies, without zero-point or spin–orbit terms. In r²SCAN those are a mean of 0.36 eV (6%) off, and the differences between elements 0.51 eV (25%), of which 94% have the right sign. The three thresholds meet the marks that were set beforehand, but those differences miss theirs, of 20%, so a comparison between elemental solids is rough. W's own cohesive energy is 8.06 eV, 9.4% under the measured one (Kittel, 2005). Its bonds to other elements weren't checked.", "slab": "W₆₀H₃, over 85 Å². The slab was cut from the bulk crystal, with 5 atomic layers. The lowest 2 are held at the bulk's places. The modified layer is the lowest, in r²SCAN+rVV10 in our DFT code, of those that learned potentials proposed after 7,486 trial structures. A plasma leaves a layer that is less ordered, and often thicker. Its lattice is r²SCAN+rVV10's, from our DFT code. Its free atoms were relaxed in r²SCAN in VASP, to a largest force of 0.04 eV/Å.", "threshold_in_r²SCAN": {"eV": 10.8, "between_eV": [10.63, 11.21], "found": "where the spare energy vanishes, by interpolation", "the_W_leaves_just_above_it_as": "W", "ratio_to_the_frozen_removal_energy": 1.07}, "the_kicked_atoms": {"about": "In r²SCAN, before the kick. Bonds are judged by distance, up to 1.25 times the covalent radii's sum, but none is counted between a compound's cations, and only one for an H on a non-metal. Bader's charges scatter by about 0.1 e between like atoms.", "kicked_mass_Da": 183.8, "depth_of_the_W_under_the_highest_atom_Å": 1.06, "bonds_to_the_rest_Å": {"W–W": [2.67, 2.69, 2.69, 2.72, 2.76, 2.79, 3.09, 3.12, 3.13, 3.19], "W–H": [2.04]}, "in_the_way": "Going straight, a kicked W would pass 1.75 Å from H 60. They're 2.04 Å apart at rest, and their covalent radii sum to 1.93.", "Bader_charges_e": {"the_kicked_W": 0.07, "mean_of_the_atoms_that_hold_it": {"H": -0.45, "W": 0.05}}}, "frozen_removal_energy": {"about": "The energy to take the kicked atoms far away with every atom frozen, theirs and the slab's, as single points on the r²SCAN structure. The slab and the free atoms are each neutral, and each the lowest that a few starting spins led to. The other methods start from r²SCAN's electronic states, and only rVV10 has long-range dispersion. Nothing relaxes, so it's more than a desorption energy.", "eV": {"r²SCAN": 10.06, "r²SCAN+rVV10": 10.46, "PBEsol": 11.37, "RPBE": 9.42}, "the_methods": "agree that it costs energy", "spread_eV": 1.95, "spread_%_of_r²SCAN's": 19.4, "moments_in_r²SCAN_μB": {"free W": 6, "the slab that is left": 0.0}, "note": "That is r²SCAN's lowest state of the free atom, but the real one's has 4 unpaired electrons, by ASE's table."}, "trials_in_r²SCAN": [{"kick_eV": 10.63, "outcome": "W comes clear, but would fall back", "after_fs": 445, "steps_calculated": 218, "highest_rise_Å": 4.71, "kinetic_energy_along_the_normal_eV": 0.06, "binding_that_remains_eV": 0.18, "spare_eV": -0.15, "gained_by_changes_of_spin_state_eV": 0.02, "drift_of_the_total_energy_%_of_the_kick": 0.3}, {"kick_eV": 11.21, "outcome": "W leaves", "after_fs": 280, "steps_calculated": 136, "highest_rise_Å": 4.63, "kinetic_energy_along_the_normal_eV": 0.67, "binding_that_remains_eV": 0.18, "spare_eV": 0.45, "gained_by_changes_of_spin_state_eV": 0.03, "drift_of_the_total_energy_%_of_the_kick": 0.3}, {"kick_eV": 14.39, "outcome": "W leaves", "after_fs": 178, "steps_calculated": 82, "highest_rise_Å": 4.76, "kinetic_energy_along_the_normal_eV": 3.99, "binding_that_remains_eV": 0.18, "spare_eV": 3.79, "gained_by_changes_of_spin_state_eV": 0.03, "drift_of_the_total_energy_%_of_the_kick": 0.2}], "the_slowest_flight_that_left": {"about": "In r²SCAN, after the kick of 11.21 eV. The rise, the kinetic energy and the pull are along the normal, for the centre of mass of the kicked atoms with any ligands that hung on them, less any that have broken away. Their moment is that within the PAW spheres, which hold only part of it.", "columns": ["fs", "rise_Å", "kinetic_energy_eV", "the_cell's_potential_energy_eV", "pull_back_eV_per_Å", "moment_μB"], "rows": [[16.19, 0.54, 9.96, 1.2, 3.55, 0.0], [31.59, 1.02, 8.45, 2.7, 3.15, 1.41], [49.19, 1.52, 6.69, 4.37, 3.91, 2.18], [68.99, 2.0, 4.83, 6.14, 3.55, 3.3], [94.83, 2.53, 3.21, 7.78, 2.64, 3.91], [124.83, 3.02, 2.06, 9.0, 1.87, 4.19], [162.07, 3.51, 1.31, 9.66, 1.2, 4.37], [209.6, 4.01, 0.88, 9.81, 0.57, 4.49], [264.87, 4.51, 0.69, 10.09, 0.24, 4.53]], "hardest_pull_eV_per_Å": 3.96, "at_a_rise_of_Å": 1.58, "as_W_comes_clear": {"angle_from_the_normal_deg": 14, "kinetic_energy_of_its_sideways_motion_eV": 0.04, "kinetic_energy_of_the_slab_eV": 0.46, "largest_move_of_an_atom_of_the_slab_Å": 0.32}}, "least_energy_of_a_particle_that_could_give_the_kick": {"about": "By the kinematics of one elastic head-on collision, from the r²SCAN threshold. They hold only for one direct hit from behind the atom, as by an electron that has crossed a thin foil, and aren't thresholds for a plasma's ions.", "an_ion_eV": {"He": 129.0, "Ne": 30.2, "Ar": 18.4, "Kr": 12.5, "Xe": 11.1}, "an_electron_keV": 577.0}, "tests_of_the_method": {"The frozen removal energy in r²SCAN on a shifted 4×4 mesh": {"eV": 10.2, "difference_eV": 0.14, "difference_%": 1.4}}, "structure": {"about": "In Å, with atoms counted from 0.", "cell": [[10.485, 0.0, 0.0], [-3.813, 8.088, 0.0], [0.0, 0.0, 23.9]], "symbols": ["W", "W", "W", "W", "W", "W", "W", "W", "W", "W", "W", "W", "W", "W", "W", "W", "W", "W", "W", "W", "W", "W", "W", "W", "W", "W", "W", "W", "W", "W", "W", "W", "W", "W", "W", "W", "W", "W", "W", "W", "W", "W", "W", "W", "W", "W", "W", "W", "W", "W", "W", "W", "W", "W", "W", "W", "W", "W", "W", "W", "H", "H", "H"], "positions": [[-0.477, 4.718, 2.0], [0.0, 7.414, 2.0], [1.43, 0.674, 2.0], [1.906, 3.37, 2.0], [2.383, 6.066, 2.0], [4.289, 2.022, 2.0], [4.766, 4.718, 2.0], [5.242, 7.414, 2.0], [6.672, 0.674, 2.0], [7.149, 3.37, 2.0], [-2.86, 6.066, 2.0], [-0.953, 2.022, 2.0], [0.953, 5.392, 4.235], [5.242, 0.0, 4.235], [2.86, 1.348, 4.235], [3.336, 4.044, 4.235], [3.813, 6.74, 4.235], [5.719, 2.696, 4.235], [6.196, 5.392, 4.235], [0.0, 0.0, 4.235], [8.102, 1.348, 4.235], [-1.906, 4.044, 4.235], [-1.43, 6.74, 4.235], [0.477, 2.696, 4.235], [2.381, 6.065, 6.469], [6.674, 0.675, 6.47], [4.288, 2.021, 6.47], [4.769, 4.717, 6.472], [5.241, 7.412, 6.47], [7.147, 3.369, 6.469], [-2.858, 6.067, 6.47], [1.428, 0.673, 6.469], [-0.95, 2.021, 6.472], [-0.478, 4.716, 6.47], [0.003, 7.413, 6.472], [1.908, 3.371, 6.47], [3.805, 6.737, 8.709], [8.108, 1.349, 8.706], [5.718, 2.689, 8.711], [6.206, 5.385, 8.702], [-0.001, -0.007, 8.712], [-1.914, 4.041, 8.709], [-1.424, 6.741, 8.706], [2.852, 1.345, 8.709], [0.487, 2.689, 8.702], [0.953, 5.385, 8.711], [5.253, -0.007, 8.702], [3.342, 4.045, 8.706], [5.247, 7.388, 10.839], [-0.922, 2.01, 10.866], [7.136, 3.389, 10.87], [-2.855, 6.038, 10.873], [1.417, 0.693, 10.87], [-0.472, 4.692, 10.839], [0.031, 7.402, 10.866], [4.294, 1.996, 10.839], [1.911, 3.342, 10.873], [2.37, 6.085, 10.87], [6.677, 0.646, 10.873], [4.797, 4.706, 10.866], [7.818, 1.937, 11.93], [2.099, -0.759, 11.93], [3.052, 4.633, 11.93]], "held_atoms": [0, 1, 2, 3, 4, 5, 6, 7, 8, 9, 10, 11, 12, 13, 14, 15, 16, 17, 18, 19, 20, 21, 22, 23], "kicked_atoms": [49], "direction_of_the_kick": [0, 0, 1], "moves_of_over_0.2_Å_by_the_end_of_the_trial_at_11.21_eV": {"W 49": [0.33, 0.13, 4.63], "H 60": [-0.31, -0.04, -0.04]}}, "run_times": ["r²SCAN relaxation in VASP (63 atoms): 1,151 s on 32 vCPUs (AMD EPYC).", "single point in VASP (r²SCAN), 7 runs (62 to 63 atoms): 241 to 846 s each on 32 vCPUs (AMD EPYC, Intel Xeon).", "single points of a free atom or molecule in VASP, in several spin states (r²SCAN) (1 atoms): 588 s on 16 vCPUs (AMD EPYC).", "a leg of a r²SCAN trajectory in VASP, 11 runs (63 atoms): 1,200 to 5,646 s each on 32 vCPUs (AMD EPYC, Intel Xeon).", "single points in VASP (r²SCAN, r²SCAN+rVV10, PBEsol, RPBE), 2 runs (62 to 63 atoms): 291 to 425 s each on 32 vCPUs (AMD EPYC).", "single points of a free atom or molecule in VASP, in several spin states (r²SCAN, r²SCAN+rVV10, PBEsol, RPBE) (1 atoms): 1,094 s on 16 vCPUs (AMD EPYC).", "r²SCAN single point in VASP, with Bader's charges by critic2 (63 atoms): 252 s on 32 vCPUs (Intel Xeon)."]}